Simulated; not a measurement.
{"formula": "AlZrSbO6", "space_group": "P4_2nm", "property": "Seebeck coefficient against doping and temperature", "of": {"carriers": "holes"}, "method": {"name": "Boltzmann equation at a constant relaxation time, on r²SCAN's bands with spin–orbit coupling", "program": "The DFT code and BoltzTraP2 26.3.1", "known_error": "In our only tests with gaps over 1 eV in r²SCAN, on three oxides and TiCoSb, whose gaps reach 2.2 eV, it fell short of all 14 measured coefficients, typically by a third. Our checks add no k-points between the lines that a note describes, so a value can occasionally be off by several times what they show, above all where many bands cross near an edge, as in a supercell."}, "notes": ["Each mass is that of one parabolic band with as many holes and the same conductivity or Seebeck coefficient.", "The values without an axis are for grains of all orientations side by side.", "While one sign of carrier conducts, the coefficient depends on how the relaxation time changes with energy, and not on its length. The second set of values has scattering in proportion to the density of states, which in doped crystals missed measurements by more, nearly always falling short, and sometimes had the wrong sign.", "The highest power factor is sought among the dopings of 10¹⁷ to 10²¹ per cm³ that give the coefficient the carriers' own sign, and leave the Fermi level within 0.5 eV of the gap.", "Doping only moves the Fermi level in the static crystal's bands, which is crude at 10²¹ per cm³. Phonon drag and polarons are left out, and whether the crystal can be so doped or so heated isn't calculated.", "The remaining notes are on the crystal's structure and ground state.", "The gap in r²SCAN is typically 20 to 30% too narrow, by our tests."], "structure": {"cell": {"a": 4.658, "c": 9.209}, "sites": [["Al", "2a", 0, 0, 0], ["Zr", "2a", 0, 0, 0.3315], ["Sb", "2a", 0, 0, 0.6663], ["O", "4c", 0.1839, 0.1839, 0.8373], ["O", "4c", 0.1973, 0.1973, 0.1557], ["O", "4c", 0.2049, 0.2049, 0.5073]], "relaxed_in": "r²SCAN", "starting_structure": "a calculated one from the Alexandria database"}, "values": {"net_doping_per_cm3": [1e+18, 1e+19, 1e+20, 1e+21], "seebeck_coefficient_microvolt_per_K": {"300 K": [565, 368, 181, 52], "600 K": [655, 457, 263, 99], "900 K": [708, 510, 314, 136]}, "seebeck_coefficient_with_scattering_by_density_of_states_microvolt_per_K": {"300 K": [520, 323, 141, 28], "600 K": [606, 408, 215, 57], "900 K": [654, 456, 260, 83]}, "seebeck_coefficient_by_axis_microvolt_per_K": {"a": {"300 K": [565, 368, 181, 52], "600 K": [655, 457, 263, 98], "900 K": [708, 510, 314, 135]}, "c": {"300 K": [565, 368, 181, null], "600 K": [656, 458, 264, 99], "900 K": [709, 511, 315, 137]}}, "conductivity_over_relaxation_time_1e18_per_ohm_m_s": {"300 K": [0.016, 0.16, 1.6, 14], "600 K": [0.015, 0.15, 1.5, 14], "900 K": [0.014, 0.14, 1.4, 13]}, "conductivity_over_relaxation_time_by_axis_1e18_per_ohm_m_s": {"a": {"300 K": [0.017, 0.17, 1.6, 15], "600 K": [0.016, 0.16, 1.6, 14], "900 K": [0.015, 0.15, 1.5, 13]}, "c": {"300 K": [0.014, 0.14, 1.4, 13], "600 K": [0.014, 0.14, 1.4, 13], "900 K": [0.013, 0.13, 1.3, 12]}}, "fermi_level_below_the_valence_band_top_eV": {"300 K": [-0.11, -0.04, 0.03, 0.2], "600 K": [-0.27, -0.15, -0.02, 0.18], "900 K": [-0.45, -0.27, -0.08, 0.16]}, "conductivity_mass_in_electron_masses": {"300 K": [1.8, 1.8, 1.8, 2.0], "600 K": [1.9, 1.9, 1.9, 2.0], "900 K": [2.0, 2.0, 2.0, 2.2]}, "seebeck_mass_in_electron_masses": {"300 K": [1.7, 1.7, 1.7, 1.8], "600 K": [1.8, 1.8, 1.8, 1.8], "900 K": [1.8, 1.8, 1.8, 1.8]}, "highest_power_factor_over_relaxation_time_1e10_W_per_m_K2_s": {"300 K": 5.4, "600 K": 14, "900 K": 24}, "doping_at_that_power_factor_per_cm3": {"300 K": 2e+20, "600 K": 5e+20, "900 K": 8e+20}, "seebeck_coefficient_at_that_power_factor_microvolt_per_K": {"300 K": 138, "600 K": 141, "900 K": 151}, "gap_of_these_bands_eV": 3.26}, "ground_state": {"method": "r²SCAN", "program": "dft", "energy_above_hull_meV_per_atom": 60, "magnetic_order": "none"}, "notes_on_the_results": {"notes": ["The bands have a gap of 3.26 eV, against a gap of 3.26 eV without spin–orbit coupling.", "Within 0.3 eV of their top, the valence bands have maxima at Γ (one valley).", "The sums count the calculated bands' states within 1.2 eV of the band edges, with BoltzTraP2's limit on the Fermi function's argument (fd._FD_XMAX) set to 60. For the second set, our script finds the mean squared velocity at each energy in bins of 0.005 meV, on up to eight randomly shifted k-meshes.", "BoltzTraP2 interpolated the bands from 281 k-points that symmetry leaves distinct, and misses further points near the edges by about 1 meV. The crystal's lattice planes lie up to 9.2 Å apart, so each k-point near a band edge was put on a line of 12 across the zone, at right angles to those planes. As a check, the sums were repeated with lines of half as many, and with a Fourier series that is smoother from one line to the next, each time with other random shifts. That changes the given tables of Seebeck coefficients and conductivities by 5% or less, with a coefficient's size taken as at least 86 μV/K and at most 500. Any that it changes by over 5%, or doesn't give, is null, as is an axis's coefficient wherever its conductivity is. So is any mass or power factor that rests on one, or itself changes by over 10%, or whose best doping isn't settled."]}, "run_times": {"this_property": ["r²SCAN+SOC single point with band energies, 3 runs (18 atoms, 75 k-points): from 21 s (bands at 28 k-points) to 30 s (bands at 63 k-points) on 16 vCPUs, summing to 74 s.", "r²SCAN+SOC single point with band energies (18 atoms, 75 k-points, bands at 194 k-points): 77 s on 16 vCPUs (Intel Xeon).", "BoltzTraP2, band interpolation and Boltzmann transport, 3 runs (18 atoms, 16 bands): from 30 s (186 irreducible k-points) to 37 s (281 irreducible k-points) on 4 vCPUs (AMD EPYC), summing to 1.7 min.", "BoltzTraP2, band interpolation and search for valleys (18 atoms, 16 bands, 93 irreducible k-points): 2 s on 4 vCPUs (AMD EPYC).", "Together these used 47 vCPU-minutes."]}}